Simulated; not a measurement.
{"formula": "YNi2Cu", "space_group": "R-3m", "property": "plasma frequency and Fermi velocity", "method": {"name": "r²SCAN", "program": "The DFT code and BoltzTraP2 26.3.1", "known_error": "In our tests on 28 metals, its plasma frequencies missed the measured ones by 13% in the median and were mostly too high, most of all in the magnets Fe and FeSn, at 1.7 and 2.6 times the measured."}, "notes": ["BoltzTraP2 interpolated the bands from 366 irreducible k-points. The sums over the Fermi surface are at 300 K, without spin–orbit coupling. The plasma frequency is Drude's, unscreened. All electrons are taken to have one mean free path λ, which isn't calculated. Correlations that make electrons heavier are left out."], "values": {"plasma_frequency_eV": 4.8, "rms_fermi_velocity_1e5_m_per_s": 5.51, "resistivity_times_mean_free_path_1e-16_ohm_m2": 12.1, "lowest_plasma_frequency_eV": 3.72, "highest_plasma_frequency_eV": 5.25, "resistivity_times_mean_free_path_along_best_axis_1e-16_ohm_m2": 10.1, "resistivity_times_mean_free_path_along_worst_axis_1e-16_ohm_m2": 19.8}, "structure": {"cell": {"a": 4.052, "c": 13.444}, "sites": [["Y", "3a", 0, 0, 0], ["Ni", "6c", 0, 0, 0.1976], ["Cu", "3b", 0, 0, 0.5]], "relaxed_in": "r²SCAN", "starting_structure": "a calculated one from the Alexandria database"}, "ground_state": {"method": "r²SCAN", "program": "dft", "energy_above_hull_meV_per_atom": 86, "magnetic_order": "none"}, "notes_on_the_results": {"notes": ["The plasma frequency is 5.25 eV in the ab plane and 3.72 along c, with a root mean square of 4.80. On their own k-mesh, these sums have 0.46 states per eV and atom at the Fermi level.", "The resistivity times λ is 10.1 × 10⁻¹⁶ Ω m² in the ab plane and 19.8 along c, with a harmonic mean of 12.1.", "The remaining notes are on the crystal's structure and ground state.", "Another structure of this formula, one from Alexandria in space group R-3m too but with its atoms arranged differently, lies 83 meV per atom below the crystal."]}, "run_times": {"this_property": ["r²SCAN single point with band energies, 3 runs (4 atoms, 700 k-points): from 12 s (bands at 144 k-points) to 15 s (bands at 366 k-points) on 4 vCPUs (Intel Xeon), summing to 41 s.", "BoltzTraP2, band interpolation and Boltzmann transport, 2 runs (4 atoms, 4 bands): 4 s (144 irreducible k-points) and 6 s (366 irreducible k-points) on 4 vCPUs (AMD EPYC).", "Together these used 3.4 vCPU-minutes."]}}